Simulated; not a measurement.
{"material": "Nb₄N₅ on AlP(001)", "family": "metallic compounds on III–V and II–VI semiconductors", "design": {"semiconductor": "AlP", "face": "(001)", "contact": "Nb4N5"}, "name": "Nb₄N₅ on AlP(001)", "semiconductor": "AlP", "semiconductor_face": "(001)", "contact": "Nb4N5", "contact_structure": "relaxed from COD 1539323", "contact_space_group": "I4/m", "spin": "none, so any magnetic order is left out", "terminating_element": null, "segregated_element": null, "method": "Periodic cells of alternating semiconductor and contact, each with two interfaces and its own orientation of the contact, which takes the strain. The learned potential PET-MAD chose each cell's endings and arrangement. Our DFT code then relaxed all but the semiconductor's middle in r²SCAN (PAW, 480 eV). A barrier joins r²SCAN's Fermi level to the bulk's HSE06 band edges through the electrostatic potential in that middle, with spin–orbit coupling in the valence edge. It and the interface energy are means of the cell's two interfaces. The interface energy is against the bulk semiconductor and the strained contact, whose strain energy is the learned potential's, at the chemical potentials given, which are in the middle of any range that is left free, and against the pure element for any added atoms. That with no reservoir has each cell at the potentials that favour it least, of those that the two crystals allow. A relaxation has settled once its forces are under 0.12 eV/Å and the next step promises under 0.03 eV, or once they are under 0.35 eV/Å and two steps have gained under 0.03 eV.", "check_against_measurements": {"summary": "This method failed its comparison with measurements on such contacts. Against 47 published barriers of cleanly laid contacts on III–V crystals, nearly all pure metals and two on an antimony-covered face, it was 0.30 eV off (root mean square), and 0.19 eV too low on average. The difference between two contacts on one crystal was 0.22 eV off, which is worse than the 0.17 eV of predicting none, though the difference between two semiconductors under one metal did beat that. These compounds, the ordered alloys and interface energies are unchecked. So these values are this method's, and aren't known to be a real contact's.", "properties": {}}, "notes": ["with one cell, the barrier is that of the arrangement found, and another search could give a different one", "every interface is clean and at 0 K; the search lets the outer 3 to 4 Å of each crystal mix, which for a reactive metal can take up most or all of the contact, as that may be only 11 Å thick", "the search is short and can miss the lowest arrangement, and the barriers have no image lowering or band bending", "the k-mesh is shifted to leave out the zone's centre, so states at a band's very edge aren't sampled; a negative barrier means that the Fermi level lies in the band, and its size is rough", "VASP supplied the band edges' small steps from the k-mesh to the true extrema, and the spin–orbit shift"], "caution": "Some of these results are doubtful; see the notes after them.", "electron_barrier_eV": 0.78, "hole_barrier_eV": 1.48, "hse06_band_gap_eV": 2.26, "interface_energy_J_per_m2": 1.18, "interface_energy_with_no_reservoir_J_per_m2": 2.27, "values_are": "means over the cells", "cells_without_a_result": 0, "barrier_standard_error_eV": 0.14, "barrier_standard_error_is": "from the 0.14 eV by which such a contact's cells usually scatter", "chemical_potentials_against_the_elements_eV": {"Al": -0.75, "P": -0.75, "Nb": -1.39, "N": -1.11}, "cells": [{"contact_face": "(110)", "contact_strains_percent": [3.5, -2.7], "area_angstrom2": 104.8, "formula": "Al71N80Nb58P63", "electron_barrier_eV": 0.78, "hole_barrier_eV": 1.48, "interface_energy_J_per_m2": 1.18, "rough_electron_barriers_at_the_semiconductors_upper_and_lower_faces_from_the_field_in_its_middle_eV": [0.65, 0.9], "k_mesh": [6, 2, 1], "largest_force_eV_per_angstrom": 0.364, "relaxation_settled": false, "thickest_mixed_layer_angstrom": 0.8, "contact_atoms": 138, "contact_atoms_over_3.6_angstrom_from_the_semiconductors": 86, "structure_from_the_learned_potential": {"lattice_angstrom": [[3.869, 3.869, 0.0], [-15.477, 11.608, 0.0], [2.144, -0.783, 40.981]], "species": ["Nb", "Nb", "Nb", "Nb", "Nb", "N", "N", "N", "N", "N", "N", "Nb", "N", "N", "N", "Nb", "Nb", "N", "Nb", "Nb", "Nb", "Nb", "N", "N", "N", "N", "Nb", "N", "Nb", "N", "N", "N", "N", "N", "Al", "Al", "Al", "Al", "Al", "Al", "Al", "P", "P", "P", "P", "P", "P", "P", "Al", "Al", "Al", "Al", "Al", "Al", "Al", "P", "P", "P", "P", "P", "P", "P", "Al", "Al", "Al", "Al", "Al", "Al", "Al", "P", "P", "P", "P", "P", "P", "P", "Al", "Al", "Al", "Al", "Al", "Al", "Al", "P", "P", "P", "P", "P", "P", "P", "Al", "Al", "Al", "Al", "Al", "Al", "Al", "P", "P", "P", "P", "P", "P", "P", "Al", "Al", "Al", "Al", "Al", "Al", "Al", "P", "P", "P", "P", "P", "P", "P", "Al", "Al", "Al", "Al", "Al", "Al", "Al", "P", "P", "P", "P", "P", "P", "P", "Al", "Al", "Al", "Al", "Al", "Al", "Al", "P", "P", "P", "P", "P", "P", "P", "Al", "Al", "Al", "Al", "Al", "Al", "Al", "P", "P", "P", "P", "P", "P", "P", "Al", "Al", "Al", "Al", "Al", "Al", "Al", "N", "N", "N", "N", "N", "N", "N", "Al", "Nb", "N", "N", "N", "Nb", "Nb", "Nb", "Nb", "N", "N", "Nb", "Nb", "N", "Nb", "N", "Nb", "N", "N", "N", "N", "N", "Nb", "N", "Nb", "Nb", "Nb", "Nb", "N", "N", "N", "N", "N", "Nb", "Nb", "Nb", "Nb", "Nb", "N", "N", "N", "N", "N", "Nb", "Nb", "Nb", "Nb", "Nb", "N", "N", "N", "N", "N", "Nb", "Nb", "Nb", "Nb", "Nb", "N", "N", "N", "N", "N", "N", "N", "N", "N", "N", "Nb", "Nb", "Nb", "Nb", "Nb", "N", "N", "N", "N", "N", "Nb", "Nb", "Nb", "Nb", "Nb", "N", "N", "N", "N", "N", "Nb", "Nb", "Nb", "Nb", "Nb", "N", "N", "N", "N", "N"], "cartesian_positions_angstrom": [[-3.916, 8.694, -15.349], [-7.664, 10.346, -15.622], [-3.867, 3.264, -15.492], [-11.689, 11.827, -15.535], [0.013, 1.623, -15.314], [-9.698, 10.889, -15.331], [-2.016, 7.799, -15.38], [-13.551, 12.52, -15.339], [-5.959, 9.254, -15.244], [-2.013, 2.311, -15.295], [0.707, 3.501, -14.562], [2.69, 2.794, -14.664], [-10.937, 8.223, -14.527], [-10.891, 13.564, -14.455], [-3.262, 4.982, -14.433], [-9.0, 7.307, -14.403], [-1.279, 4.222, -14.535], [-7.015, 6.602, -14.3], [-8.978, 12.995, -14.201], [-5.262, 5.646, -14.106], [-2.392, 6.708, -13.705], [-9.982, 9.889, -13.678], [-0.482, 0.623, -13.548], [-8.161, 8.998, -13.254], [-0.485, 6.002, -13.583], [-11.924, 10.706, -13.379], [1.432, 5.458, -13.246], [-4.386, 7.66, -13.245], [-6.101, 8.885, -13.24], [-9.36, 11.669, -12.564], [-1.905, 3.446, -12.468], [-5.512, 4.445, -12.453], [-5.96, 10.756, -12.387], [1.404, 4.049, -11.933], [-3.769, 3.889, -11.663], [-11.161, 11.562, -11.83], [3.24, 3.94, -11.702], [-7.722, 11.354, -11.637], [-3.391, 8.013, -11.587], [-0.333, 3.768, -11.341], [-8.396, 7.809, -11.569], [-11.624, 13.517, -10.544], [-3.707, 5.937, -10.343], [-11.454, 9.606, -10.387], [-0.134, 5.883, -10.165], [-7.797, 9.59, -10.104], [-0.082, 1.785, -10.15], [-7.683, 5.955, -10.233], [-9.65, 13.549, -9.103], [-13.519, 13.471, -8.988], [-5.68, 5.894, -8.947], [-1.963, 5.878, -8.775], [-9.729, 9.662, -8.788], [-2.029, 1.89, -8.841], [-5.773, 9.641, -8.849], [-9.695, 11.674, -7.578], [-13.52, 11.548, -7.61], [-1.919, 7.847, -7.508], [1.918, 3.785, -7.545], [-1.948, 3.87, -7.508], [-9.693, 7.708, -7.482], [-5.762, 7.741, -7.49], [-7.778, 11.61, -6.153], [-3.832, 7.754, -6.131], [-7.733, 7.733, -6.144], [-0.004, 3.853, -6.156], [-3.86, 3.876, -6.139], [-11.618, 11.612, -6.178], [3.876, 3.861, -6.194], [-11.608, 9.673, -4.788], [-3.869, 9.673, -4.788], [-7.738, 9.673, -4.788], [0.0, 5.804, -4.788], [-3.869, 5.804, -4.788], [-11.608, 13.542, -4.788], [0.0, 1.935, -4.788], [-5.804, 9.673, -3.42], [-1.935, 5.804, -3.42], [-5.804, 5.804, -3.42], [-13.542, 13.542, -3.42], [-1.935, 1.935, -3.42], [-9.673, 9.673, -3.42], [-9.673, 13.542, -3.42], [-9.673, 7.738, -2.052], [-1.935, 7.738, -2.052], [-5.804, 7.738, -2.052], [1.935, 3.869, -2.052], [-1.935, 3.869, -2.052], [-9.673, 11.608, -2.052], [-13.542, 11.608, -2.052], [-3.869, 7.738, -0.684], [0.0, 3.869, -0.684], [-3.869, 3.869, -0.684], [-11.608, 11.608, -0.684], [3.869, 3.869, -0.684], [-7.738, 7.738, -0.684], [-7.738, 11.608, -0.684], [-3.869, 9.673, 0.684], [0.0, 5.804, 0.684], [-3.869, 5.804, 0.684], [-11.608, 13.542, 0.684], [0.0, 1.935, 0.684], [-7.738, 9.673, 0.684], [-11.608, 9.673, 0.684], [-1.935, 5.804, 2.052], [1.935, 1.935, 2.052], [-1.935, 1.935, 2.052], [-9.673, 9.673, 2.052], [-9.673, 13.542, 2.052], [-5.804, 5.804, 2.052], [-5.804, 9.673, 2.052], [-1.935, 7.738, 3.42], [1.935, 3.869, 3.42], [-1.935, 3.869, 3.42], [-9.673, 11.608, 3.42], [-13.542, 11.608, 3.42], [-5.804, 7.738, 3.42], [-9.673, 7.738, 3.42], [0.0, 3.869, 4.788], [-11.608, 11.608, 4.788], [3.869, 3.869, 4.788], [-7.738, 7.738, 4.788], [-7.738, 11.608, 4.788], [-3.869, 3.869, 4.788], [-3.869, 7.738, 4.788], [0.007, 5.796, 6.15], [-11.593, 13.543, 6.156], [-0.018, 1.933, 6.161], [-7.741, 9.67, 6.168], [-11.584, 9.673, 6.172], [-3.871, 5.807, 6.149], [-3.895, 9.68, 6.173], [1.933, 1.962, 7.486], [-5.811, 5.822, 7.504], [-1.93, 5.754, 7.503], [-9.656, 13.508, 7.523], [-1.95, 1.948, 7.545], [-5.828, 9.684, 7.561], [-9.652, 9.674, 7.562], [-1.865, 7.715, 8.788], [-13.505, 11.621, 8.813], [-5.828, 7.74, 8.923], [1.863, 3.87, 8.906], [-1.957, 3.861, 8.948], [-9.595, 11.596, 8.957], [-9.735, 7.753, 8.976], [0.013, 0.051, 10.095], [-3.764, 7.688, 10.109], [-11.598, 11.541, 10.21], [-7.794, 7.739, 10.292], [-3.927, 3.81, 10.313], [-0.056, 3.96, 10.362], [-7.73, 11.712, 10.481], [-11.486, 13.573, 11.356], [-3.849, 9.557, 11.496], [-3.886, 5.848, 11.518], [-0.127, 1.857, 11.627], [-7.791, 9.644, 11.799], [-0.174, 5.829, 11.812], [-11.726, 9.851, 11.852], [-13.495, 13.537, 12.457], [-5.862, 6.092, 12.862], [-5.72, 9.265, 12.871], [-2.075, 2.067, 13.026], [-9.762, 10.255, 13.036], [-3.096, 4.918, 13.553], [-10.987, 13.133, 13.626], [-9.534, 11.925, 13.859], [-5.986, 7.726, 13.969], [-1.782, 3.64, 13.941], [-5.156, 10.536, 14.058], [-4.926, 5.052, 14.124], [-12.793, 13.453, 14.097], [1.345, 4.785, 14.574], [-0.645, 4.975, 14.638], [-12.295, 9.567, 14.724], [-10.186, 9.239, 14.741], [-10.274, 14.531, 14.753], [-2.377, 6.185, 14.835], [-8.363, 8.246, 14.805], [3.248, 3.772, 15.01], [-4.318, 6.925, 15.076], [-1.662, 7.934, 15.761], [0.138, 1.745, 15.716], [-7.557, 10.172, 15.757], [-5.58, 9.504, 15.839], [-13.462, 12.427, 15.828], [-3.616, 8.725, 15.854], [-9.463, 11.082, 15.847], [-11.48, 11.691, 15.921], [-1.814, 2.5, 15.913], [-3.705, 3.256, 16.043], [-0.922, 4.449, 16.525], [-8.641, 7.464, 16.685], [-12.648, 14.419, 16.708], [-4.782, 5.964, 16.784], [-6.829, 12.005, 16.717], [-8.685, 12.908, 16.817], [-10.625, 13.553, 16.878], [0.793, 3.347, 16.98], [-6.846, 6.458, 17.066], [-2.881, 5.003, 17.084], [-6.05, 8.426, 17.747], [-2.134, 6.963, 17.808], [-9.897, 9.962, 17.692], [-13.764, 11.581, 17.786], [1.634, 5.271, 17.728], [-7.866, 9.432, 17.874], [-4.052, 7.734, 17.86], [-11.796, 10.898, 17.897], [-0.229, 0.77, 17.754], [-0.231, 6.217, 17.924], [-7.164, 11.143, 18.711], [-7.169, 5.693, 18.839], [-11.056, 12.654, 18.766], [0.507, 2.565, 18.772], [-3.313, 4.124, 18.836], [-6.409, 7.536, 19.692], [-2.572, 5.93, 19.695], [-10.324, 8.986, 19.596], [-10.312, 14.401, 19.618], [1.274, 4.361, 19.674], [-8.311, 8.415, 19.77], [-4.436, 6.862, 19.863], [-12.186, 9.921, 19.822], [3.299, 3.763, 19.771], [-0.607, 5.231, 19.853], [-7.529, 10.311, 20.634], [-3.641, 8.763, 20.707], [-11.396, 11.833, 20.638], [0.209, 1.78, 20.671], [-3.684, 3.283, 20.69], [-5.659, 9.354, 20.728], [-1.804, 7.773, 20.797], [-9.531, 10.896, 20.736], [-13.407, 12.411, 20.764], [-1.817, 2.336, 20.727], [-10.628, 8.268, 21.634], [-6.748, 6.712, 21.691], [-10.63, 13.65, 21.632], [0.967, 3.578, 21.683], [-2.93, 5.114, 21.689], [-8.778, 7.304, 21.717], [-4.915, 5.7, 21.837], [-8.774, 12.676, 21.779], [-12.639, 14.255, 21.704], [-1.063, 4.152, 21.735], [-7.982, 9.205, 22.535], [-4.118, 7.608, 22.649], [-11.848, 10.728, 22.597], [-0.237, 0.684, 22.561], [-0.301, 6.035, 22.608], [-9.848, 10.138, 22.762], [-5.998, 8.526, 22.732], [-13.714, 11.668, 22.789], [1.74, 5.434, 22.747], [-2.137, 7.041, 22.83], [-9.078, 11.91, 23.634], [-5.234, 10.356, 23.574], [-13.013, 13.399, 23.627], [-1.413, 3.346, 23.602], [-5.288, 4.876, 23.706], [-8.356, 8.302, 24.513], [-4.542, 6.601, 24.588], [-12.142, 9.908, 24.62], [3.15, 3.508, 24.41], [-0.714, 5.079, 24.536], [-10.258, 9.097, 24.697], [-6.362, 7.613, 24.684], [-14.168, 10.599, 24.596], [1.308, 4.451, 24.601], [-2.556, 6.032, 24.765]]}, "structure_relaxed_in_r2scan": {"lattice_angstrom": [[3.869, 3.869, 0.0], [-15.477, 11.608, 0.0], [2.191, -0.793, 41.01]], "species": ["Nb", "Nb", "Nb", "Nb", "Nb", "N", "N", "N", "N", "N", "N", "Nb", "N", "N", "N", "Nb", "Nb", "N", "Nb", "Nb", "Nb", "Nb", "N", "N", "N", "N", "Nb", "N", "Nb", "N", "N", "N", "N", "N", "Al", "Al", "Al", "Al", "Al", "Al", "Al", "P", "P", "P", "P", "P", "P", "P", "Al", "Al", "Al", "Al", "Al", "Al", "Al", "P", "P", "P", "P", "P", "P", "P", "Al", "Al", "Al", "Al", "Al", "Al", "Al", "P", "P", "P", "P", "P", "P", "P", "Al", "Al", "Al", "Al", "Al", "Al", "Al", "P", "P", "P", "P", "P", "P", "P", "Al", "Al", "Al", "Al", "Al", "Al", "Al", "P", "P", "P", "P", "P", "P", "P", "Al", "Al", "Al", "Al", "Al", "Al", "Al", "P", "P", "P", "P", "P", "P", "P", "Al", "Al", "Al", "Al", "Al", "Al", "Al", "P", "P", "P", "P", "P", "P", "P", "Al", "Al", "Al", "Al", "Al", "Al", "Al", "P", "P", "P", "P", "P", "P", "P", "Al", "Al", "Al", "Al", "Al", "Al", "Al", "P", "P", "P", "P", "P", "P", "P", "Al", "Al", "Al", "Al", "Al", "Al", "Al", "N", "N", "N", "N", "N", "N", "N", "Al", "Nb", "N", "N", "N", "Nb", "Nb", "Nb", "Nb", "N", "N", "Nb", "Nb", "N", "Nb", "N", "Nb", "N", "N", "N", "N", "N", "Nb", "N", "Nb", "Nb", "Nb", "Nb", "N", "N", "N", "N", "N", "Nb", "Nb", "Nb", "Nb", "Nb", "N", "N", "N", "N", "N", "Nb", "Nb", "Nb", "Nb", "Nb", "N", "N", "N", "N", "N", "Nb", "Nb", "Nb", "Nb", "Nb", "N", "N", "N", "N", "N", "N", "N", "N", "N", "N", "Nb", "Nb", "Nb", "Nb", "Nb", "N", "N", "N", "N", "N", "Nb", "Nb", "Nb", "Nb", "Nb", "N", "N", "N", "N", "N", "Nb", "Nb", "Nb", "Nb", "Nb", "N", "N", "N", "N", "N"], "cartesian_positions_angstrom": [[-3.972, 8.598, -15.221], [-7.699, 10.242, -15.378], [-3.856, 3.273, -15.544], [-11.7, 11.763, -15.554], [-0.009, 1.585, -15.332], [-9.79, 10.788, -15.367], [-1.995, 7.83, -15.436], [-13.592, 12.474, -15.382], [-5.929, 9.205, -15.298], [-2.022, 2.3, -15.283], [0.705, 3.469, -14.477], [2.656, 2.736, -14.672], [-10.954, 8.213, -14.458], [-10.92, 13.515, -14.434], [-3.29, 4.98, -14.446], [-9.016, 7.238, -14.348], [-1.27, 4.197, -14.487], [-6.989, 6.533, -14.36], [-9.017, 13.057, -14.193], [-5.284, 5.508, -14.086], [-2.42, 6.729, -13.662], [-9.957, 9.868, -13.639], [-0.511, 0.576, -13.55], [-8.123, 9.032, -13.325], [-0.489, 5.993, -13.543], [-11.978, 10.74, -13.39], [1.382, 5.376, -13.256], [-4.377, 7.651, -13.191], [-6.084, 8.871, -13.199], [-9.368, 11.636, -12.554], [-1.925, 3.428, -12.47], [-5.511, 4.423, -12.363], [-5.899, 10.81, -12.352], [1.397, 4.063, -11.882], [-3.758, 3.843, -11.683], [-11.177, 11.588, -11.844], [3.241, 3.954, -11.703], [-7.684, 11.361, -11.653], [-3.387, 7.996, -11.526], [-0.364, 3.758, -11.329], [-8.288, 7.803, -11.569], [-11.626, 13.53, -10.543], [-3.699, 5.906, -10.343], [-11.449, 9.624, -10.42], [-0.148, 5.866, -10.147], [-7.786, 9.603, -10.117], [-0.074, 1.779, -10.147], [-7.683, 5.949, -10.195], [-9.635, 13.55, -9.115], [-13.515, 13.48, -8.982], [-5.672, 5.878, -8.947], [-1.972, 5.881, -8.761], [-9.722, 9.664, -8.814], [-2.032, 1.88, -8.851], [-5.779, 9.643, -8.849], [-9.689, 11.676, -7.587], [-13.514, 11.55, -7.611], [-1.923, 7.846, -7.491], [1.924, 3.788, -7.538], [-1.947, 3.859, -7.507], [-9.692, 7.717, -7.49], [-5.764, 7.733, -7.493], [-7.772, 11.61, -6.162], [-3.843, 7.756, -6.133], [-7.734, 7.733, -6.155], [-0.004, 3.853, -6.16], [-3.861, 3.873, -6.141], [-11.609, 11.611, -6.186], [3.883, 3.861, -6.197], [-11.608, 9.673, -4.788], [-3.869, 9.673, -4.788], [-7.738, 9.673, -4.788], [0.0, 5.804, -4.788], [-3.869, 5.804, -4.788], [-11.608, 13.542, -4.788], [0.0, 1.935, -4.788], [-5.804, 9.673, -3.42], [-1.935, 5.804, -3.42], [-5.804, 5.804, -3.42], [-13.542, 13.542, -3.42], [-1.935, 1.935, -3.42], [-9.673, 9.673, -3.42], [-9.673, 13.542, -3.42], [-9.673, 7.738, -2.052], [-1.935, 7.738, -2.052], [-5.804, 7.738, -2.052], [1.935, 3.869, -2.052], [-1.935, 3.869, -2.052], [-9.673, 11.608, -2.052], [-13.542, 11.608, -2.052], [-3.869, 7.738, -0.684], [0.0, 3.869, -0.684], [-3.869, 3.869, -0.684], [-11.608, 11.608, -0.684], [3.869, 3.869, -0.684], [-7.738, 7.738, -0.684], [-7.738, 11.608, -0.684], [-3.869, 9.673, 0.684], [0.0, 5.804, 0.684], [-3.869, 5.804, 0.684], [-11.608, 13.542, 0.684], [0.0, 1.935, 0.684], [-7.738, 9.673, 0.684], [-11.608, 9.673, 0.684], [-1.935, 5.804, 2.052], [1.935, 1.935, 2.052], [-1.935, 1.935, 2.052], [-9.673, 9.673, 2.052], [-9.673, 13.542, 2.052], [-5.804, 5.804, 2.052], [-5.804, 9.673, 2.052], [-1.935, 7.738, 3.42], [1.935, 3.869, 3.42], [-1.935, 3.869, 3.42], [-9.673, 11.608, 3.42], [-13.542, 11.608, 3.42], [-5.804, 7.738, 3.42], [-9.673, 7.738, 3.42], [0.0, 3.869, 4.788], [-11.608, 11.608, 4.788], [3.869, 3.869, 4.788], [-7.738, 7.738, 4.788], [-7.738, 11.608, 4.788], [-3.869, 3.869, 4.788], [-3.869, 7.738, 4.788], [0.011, 5.796, 6.15], [-11.595, 13.544, 6.156], [-0.014, 1.932, 6.164], [-7.741, 9.67, 6.17], [-11.592, 9.673, 6.172], [-3.864, 5.806, 6.149], [-3.893, 9.68, 6.169], [1.939, 1.955, 7.5], [-5.807, 5.826, 7.5], [-1.924, 5.753, 7.508], [-9.664, 13.507, 7.531], [-1.945, 1.945, 7.549], [-5.824, 9.7, 7.563], [-9.659, 9.67, 7.563], [-1.855, 7.719, 8.784], [-13.5, 11.616, 8.829], [-5.82, 7.748, 8.908], [1.862, 3.87, 8.913], [-1.946, 3.858, 8.952], [-9.612, 11.589, 8.954], [-9.743, 7.76, 8.986], [0.014, 0.055, 10.105], [-3.761, 7.689, 10.101], [-11.592, 11.522, 10.242], [-7.778, 7.759, 10.282], [-3.916, 3.812, 10.312], [-0.045, 3.953, 10.381], [-7.759, 11.704, 10.492], [-11.487, 13.572, 11.354], [-3.847, 9.572, 11.472], [-3.869, 5.845, 11.522], [-0.123, 1.848, 11.659], [-7.786, 9.645, 11.798], [-0.178, 5.838, 11.808], [-11.738, 9.814, 11.874], [-13.478, 13.468, 12.476], [-5.848, 6.07, 12.816], [-5.704, 9.304, 12.852], [-2.091, 2.076, 13.037], [-9.773, 10.127, 13.075], [-3.105, 4.915, 13.579], [-10.924, 13.084, 13.596], [-9.536, 11.822, 13.835], [-6.011, 7.743, 13.875], [-1.794, 3.641, 13.947], [-5.061, 10.424, 14.146], [-4.965, 5.014, 14.11], [-12.734, 13.322, 14.092], [1.359, 4.782, 14.56], [-0.618, 4.916, 14.666], [-12.247, 9.509, 14.768], [-10.117, 9.135, 14.751], [-10.285, 14.446, 14.831], [-2.422, 6.151, 14.882], [-8.142, 8.099, 14.822], [3.275, 3.74, 15.006], [-4.436, 6.94, 15.11], [-1.657, 7.851, 15.7], [0.181, 1.767, 15.585], [-7.553, 10.076, 15.82], [-5.594, 9.3, 15.862], [-13.464, 12.419, 15.829], [-3.571, 8.636, 15.976], [-9.433, 11.069, 15.798], [-11.5, 11.565, 15.933], [-1.775, 2.415, 15.929], [-3.724, 3.186, 16.053], [-0.92, 4.371, 16.542], [-8.632, 7.396, 16.708], [-12.656, 14.318, 16.702], [-4.804, 5.932, 16.797], [-6.854, 11.975, 16.654], [-8.653, 12.795, 16.925], [-10.597, 13.365, 16.854], [0.79, 3.243, 17.009], [-6.859, 6.438, 17.136], [-2.899, 4.982, 17.126], [-6.024, 8.393, 17.792], [-2.107, 6.977, 17.826], [-9.894, 9.87, 17.68], [-13.779, 11.418, 17.739], [1.632, 5.192, 17.709], [-7.883, 9.35, 17.973], [-3.998, 7.673, 17.976], [-11.761, 10.822, 17.947], [-0.239, 0.678, 17.608], [-0.284, 6.129, 17.904], [-7.153, 11.08, 18.717], [-7.198, 5.653, 18.944], [-11.034, 12.568, 18.765], [0.497, 2.475, 18.752], [-3.304, 4.021, 18.856], [-6.425, 7.514, 19.715], [-2.56, 5.825, 19.668], [-10.328, 8.865, 19.637], [-10.316, 14.293, 19.692], [1.267, 4.235, 19.704], [-8.338, 8.32, 19.864], [-4.424, 6.798, 19.943], [-12.176, 9.854, 19.858], [3.313, 3.715, 19.737], [-0.555, 5.228, 19.884], [-7.538, 10.24, 20.644], [-3.592, 8.654, 20.834], [-11.371, 11.798, 20.671], [0.242, 1.773, 20.65], [-3.674, 3.281, 20.796], [-5.668, 9.269, 20.843], [-1.768, 7.751, 20.745], [-9.541, 10.816, 20.812], [-13.406, 12.33, 20.794], [-1.782, 2.288, 20.785], [-10.614, 8.196, 21.686], [-6.765, 6.65, 21.739], [-10.641, 13.586, 21.72], [0.989, 3.523, 21.758], [-2.878, 5.072, 21.718], [-8.813, 7.208, 21.888], [-4.873, 5.674, 21.858], [-8.788, 12.626, 21.759], [-12.638, 14.228, 21.573], [-0.996, 4.07, 21.763], [-7.997, 9.151, 22.591], [-4.087, 7.588, 22.709], [-11.862, 10.687, 22.633], [-0.254, 0.559, 22.592], [-0.219, 6.025, 22.658], [-9.849, 10.06, 22.854], [-6.062, 8.411, 22.821], [-13.7, 11.624, 22.875], [1.782, 5.45, 22.814], [-2.053, 7.068, 22.812], [-9.06, 11.872, 23.661], [-5.26, 10.217, 23.697], [-13.014, 13.361, 23.636], [-1.31, 3.371, 23.672], [-5.256, 4.835, 23.776], [-8.36, 8.137, 24.517], [-4.495, 6.555, 24.549], [-12.116, 9.872, 24.659], [3.092, 3.384, 24.491], [-0.613, 5.223, 24.67], [-10.227, 9.006, 24.808], [-6.346, 7.516, 24.787], [-14.172, 10.594, 24.651], [1.349, 4.423, 24.695], [-2.509, 6.02, 24.762]]}}], "notes_on_the_results": {"notes": ["the relaxation of cell 1 stopped before it had settled, so those values aren't a fully relaxed interface's", "the search could add or remove atoms at the chemical potentials given, as if from a reservoir, and the interface energy includes what that gained; had the two crystals been their only source, with pure elements left over, the same cells would give 2.27 J/m², or less if those elements reacted in turn"]}, "run_times": ["structure search with the learned potential PET-MAD, 2 runs (132 to 272 atoms): 903 to 931 s each on 16 vCPUs (AMD EPYC, Intel Xeon).", "r²SCAN relaxation in our DFT code (272 atoms): 2,549 s on 16 vCPUs (AMD EPYC).", "r²SCAN single point in our DFT code (272 atoms): 369 s on 60 vCPUs (AMD EPYC)."]}